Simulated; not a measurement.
{"formula": "GaTe", "space_group": "C2/m", "property": "sound speeds, the Debye temperature, and rough estimates of the thermal conductivity", "method": {"name": "Christoffel's equation for sound, starting from the crystal as relaxed in r²SCAN", "program": "dft", "run_in": "r²SCAN", "by_quantity": ["Debye temperature, longitudinal speed of sound, transverse speed of sound: r²SCAN, from the elastic constants"], "in_general": "The elastic constants, from strained cells in the ground state's own method, give the speeds and the Debye temperature. Cahill's model gives the conductivity of a glass, and Slack's formula a rough one for the crystal, with no scattering calculated and the anharmonicity guessed from Poisson's ratio. In our test on 51 measured crystals, with r²SCAN's elastic constants, Slack's was typically off by a factor of 2.6, either way. The ground state's own program gives the stresses. Our own scripts fit the elastic constants to them, and apply the published formulas.", "caveats": ["r²SCAN has no long-range dispersion forces, so any speed that rests on contacts between neutral layers, chains or molecules is unsure."]}, "notes": ["r²SCAN has no long-range dispersion forces, so any speed that rests on contacts between neutral layers, chains or molecules is unsure."], "structure": {"cell": {"a": 18.227, "b": 4.102, "c": 10.822, "beta": 107.51}, "sites": [["Ga", "4i", 0.0623, 0, 0.0832], ["Ga", "4i", 0.263, 0, 0.6961], ["Ga", "4i", 0.3608, 0, 0.5857], ["Te", "4i", 0.044, 0, 0.3214], ["Te", "4i", 0.3346, 0, 0.3309], ["Te", "4i", 0.3486, 0, 0.9437]], "relaxed_in": "r²SCAN", "starting_structure": "a measured one from the Crystallography Open Database"}, "values": {"longitudinal_sound_speed_of_a_polycrystal_in_km/s": 2.44, "shear_sound_speed_of_a_polycrystal_in_km/s": 1.45, "Debye_mean_of_the_sound_speeds_in_km/s": 1.4, "highest_sound_speed_in_any_direction_in_km/s": 3.78, "lowest_sound_speed_in_any_direction_in_km/s": 0.85, "acoustic_impedance_of_a_polycrystal_in_MRayl": 12.4, "Debye_temperature_from_the_elastic_constants_in_K": 131, "least_lattice_thermal_conductivity_at_300_K_by_Cahill's_model_in_W/(m_K)": 0.29, "lattice_thermal_conductivity_at_300_K_by_Slack's_formula_in_W/(m_K)": 0.7}, "notes_on_the_results": {"notes": ["Sound, from the elastic constants by the DFT code's r²SCAN: in a polycrystal 2.44 km/s lengthwise and 1.45 in shear, from a bulk modulus of 16.0 GPa, a shear modulus of 10.7 GPa and a density of 5.10 g/cm³. Its acoustic impedance is 12.4 MRayl.", "The three waves' speeds in km/s are 1.97, 1.46 and 1.19 along a; 3.78, 2.03 and 0.85 along b; 2.68, 1.30 and 1.13 along c. Over all directions they range from 0.85 to 3.78.", "Debye temperature: 131 K, from a mean speed of 1.40 km/s, which is over the single crystal's directions and weights the slowest waves most.", "Cahill's model gives 0.29 W/(m K) at 300 K for the conductivity that its lattice would have as a glass, which is roughly the least that it could have.", "Slack's formula gives 0.75 W/(m K) at 300 K, for 12 atoms in the primitive cell and a Grüneisen parameter of 1.39, which is only guessed from Poisson's ratio, 0.23. No scattering of phonons was calculated."]}, "run_times": {"this_calculation": ["r²SCAN relaxation in a fixed cell for the elastic constants, 9 runs (12 atoms, 60 k-points): from 25 s to 2.5 min (both of those: 5 steps) on 16 vCPUs (Intel Xeon), summing to 12 min."]}}